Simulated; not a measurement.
{"step": "CH3CH(CH3)OH* → CH3CH(CH3)O* + H*", "covered_by": "dmbd*, 2 in the cell, or 1.3 a nm²", "abbreviations": {"dmbd": "2,3-dimethylbutadiene, C6H10"}, "face": "Ru(0001)", "about": "Part of a network of reactions for the thermal atomic layer deposition of Ru on itself. The slab was cut from the crystal at rev-vdW-DF2's lattice (a = 2.711, c = 4.276 Å), and is 6.4 Å thick, with its lowest 50% of atoms held. In rev-vdW-DF2's tests of this slab with Cl, CO and an adatom, a finer k-mesh than the energies' moved an energy of adsorption by up to 0.01 eV (0.5%), a wider cell (where the site was the same) by 0.01 eV (0.6%), and more held layers by 0.07 eV (3.3%), where the percentages are of those energies' mean size.", "method": "Plane-wave PAW DFT in our DFT code. rev-vdW-DF2 made the structures and vibrations, from starts that learned potentials proposed, and r²SCAN+rVV10, optB88-vdW and RPBE are single points on those structures. optB88-vdW is close kin to rev-vdW-DF2, so their agreement shows little. RPBE has no dispersion, so it binds large fragments too weakly, to the slab and to each other. A star marks what is adsorbed. Energies are electronic, with no zero-point energy unless they say so. PET-MAD ran with D3 dispersion. The slab is Ru100, with its lowest 50 atoms held, in a cell of 1.59 nm² by 25 Å, with a dipole correction. Its k-mesh is 2×2 shifted for structures and 3×3 shifted for energies, which are extrapolated from a Gaussian smearing of 0.2 eV. Each energy had a search for lower electronic states. rev-vdW-DF2's also tested for a magnet, and the other methods have spin only where it found one. In a bond or a structure the slab's atoms are marked (s) and the layer's (l), and z is from the slab's highest atom under the layer alone. Atoms count as bonded within 1.22 times the sum of their covalent radii plus 0.1 Å, and hollows of different stacking aren't told apart. Wavenumbers are with the slab held still, so by the reduced mass the stretch of a bond to one of its atoms is too low, by up to about half where that atom is much the lighter. The layer is held still too, so the stretch of a heavy atom's bond to one of its light atoms can be several times too low. The layer's copies are spectators, and whatever the equation names is added to them. Every structure has that same count, which stay whole on the slab but are arranged anew, and its energy is taken against the layer alone, as its own search arranged it, which needn't be the lowest way. What is added can squeeze the spectators into the rest of a small cell, which can cost more than on a wide face at this coverage. Only a metal atom that is added, bare or in a complex, may bond to spectators, and not if one of its ligands is their like. Any other bond to one counts as another species, and so as another step. Whether such a layer would form, or last at a process's temperature, isn't tested here. Each reactant and product is at its lowest found, in a cell of its own with the whole layer.", "the_layer_alone_in_rev-vdW-DF2": {"copies_by_their_bonds": {"C to 1 Ru (×2); C to 2 Ru; C to 3 Ru; H to 1 Ru (×2)": 1, "C to 1 Ru (×3); C to 3 Ru": 1}}, "search": "The learned potential PET-MAD began 18 scans and 40 guesses with the bonds half made, tried tops in 64 further arrangements of the spectators, and refined the lowest. DFT tried 3 of its lowest paths, and a lower one may exist. Moves between sites, of the spectators too, are taken to be faster than the step.", "known_errors": ["Against 15 barriers of small molecules on Ru, Rh, Ir and NiAl, derived from measurements (three are those of functionals that match molecular beams, one of them RPBE), the mean absolute error was 0.41 eV (46% of the mean size) in rev-vdW-DF2, 0.50 (55%) in r²SCAN+rVV10, 0.35 (39%) in optB88-vdW and 0.16 (18%) in RPBE. On average rev-vdW-DF2 put the 7 from the gas 0.56 eV (77%) too low, the 5 splittings on the surface 0.29 eV (31%) too low and the 3 recombinations 0.28 eV (22%) too high. In rev-vdW-DF2, 29 differences between them of over 0.2 eV (0.87 on average) were 58% off, and 86% had the right sign. So rev-vdW-DF2 missed our pass mark (0.2 eV and 25%, with differences under 50% off and 85% right in sign). RPBE met it. Trends between faces are barely tested. No measured case had a halogen, a precursor or a large ligand, or was on Mo or a silicide.", "That check is of clean faces. Among spectators only two values were checked, water's binding among O on Ru and CO's barrier to burning among O on Rh (with 0.44 of a layer, against the measured 0.5), and the mean absolute error was 0.18 eV (20% of the mean size) in rev-vdW-DF2, 0.33 (37%) in r²SCAN+rVV10, 0.18 (21%) in optB88-vdW and 0.27 (30%) in RPBE. These are too few for a pass.", "A lower arrangement may exist. A fragment that is no step's reactant has seldom had such a start.", "Of 161 random states and tops on covered faces, a search twice as long from another seed found one lower by over 0.1 eV for 29 (18%), by 1.12 eV at most, and only a higher one for 25. It found one for 1 of the 2 that had none.", "In 14 random cases with no spin in the narrower cells, VASP's r²SCAN+rVV10 gave the saddles' heights over their two ends within 0.008 eV of this program's on average (1.0% of their mean size), and 0.04 eV at worst."], "outcome": "The top is a saddle that was converged on DFT's forces, with a negative curvature along its mode. DFT relaxations from its two sides gave the structures before and after it. Those could stop at 0.05 eV/Å, so either may be a shelf and no true minimum.", "top_above_the_reactants_eV": {"covered": {"rev-vdW-DF2": 0.56, "r²SCAN+rVV10": 0.56, "RPBE": 0.69}, "clean": {"rev-vdW-DF2": 0.7, "r²SCAN+rVV10": 0.75, "optB88-vdW": 0.75, "RPBE": 0.87}}, "top_above_the_free_molecule_eV": {"covered": {"rev-vdW-DF2": -0.25, "r²SCAN+rVV10": -0.39, "optB88-vdW": -0.37, "RPBE": 0.82, "range": "1.21 eV, 264% of their mean size (0.14 eV without RPBE)", "signs": "differ, but only by RPBE's"}, "clean": {"rev-vdW-DF2": -0.22, "r²SCAN+rVV10": -0.36, "optB88-vdW": -0.22, "RPBE": 0.84}}, "rise_of_the_top_from_the_clean_face_eV": {"rev-vdW-DF2": -0.04, "r²SCAN+rVV10": -0.04, "optB88-vdW": -0.15, "RPBE": -0.03, "range": "0.12 eV, of values near zero (0.11 eV without RPBE)", "signs": "too near zero to tell"}, "rates": {"about": "By transition-state theory, at kT/h over the highest in free energy of the top and the two sides, with no tunnelling, diffusion or count of equivalent paths. Where two fragments meet, a constant is per site, and is to be multiplied by both coverages. The adsorbate's atoms vibrate harmonically on a rigid slab, with imaginary modes and those under 50 cm⁻¹ raised to that, which understates the entropy of what is loosely bound. They leave out the layer's own vibrations and the entropy of its arrangements. The products apart have no energy here, so no rise to them is counted.", "°C": [200, 300, 400], "forward": {"rev-vdW-DF2_zero_point_change_to_the_top_eV": -0.24, "rev-vdW-DF2_prefactor_over_the_top_at_300_°C_per_s": "4.2e+12", "log10_rate_constant_per_s": {"rev-vdW-DF2": [9.2, 9.8, 10.3], "r²SCAN+rVV10": [9.1, 9.8, 10.3], "optB88-vdW": [10.2, 10.7, 11.0], "RPBE": [7.8, 8.7, 9.4], "range": [2.4, 2.0, 1.6], "range_without_RPBE": [1.1, 0.9, 0.7]}}, "from_the_gas": {"about": "Of an ideal gas that is trapped at every collision, and then either leaves or takes this step, on 15 sites a nm². It assumes a free way to where the path begins, which may be a ready hole in the layer, so the real chance may be orders of magnitude lower.", "collisions_per_site_and_s_at_10_Pa": [10000.0, 9500.0, 8700.0], "log10_chance_per_collision_if_the_way_in_is_free": {"rev-vdW-DF2": [-0.1, -0.3, -0.6], "r²SCAN+rVV10": [0.0, 0.0, -0.1], "optB88-vdW": [0.0, 0.0, -0.1], "RPBE": [-10.7, -9.4, -8.5], "range": [10.7, 9.4, 8.4], "range_without_RPBE": [0.1, 0.3, 0.5]}}}, "in_rev-vdW-DF2": {"apart": {"CH3CH(CH3)OH*": "O to 1 Ru", "H*": "H to 3 Ru"}, "along_the_path": {"before": {"eV_against_the_top_on_the_structures_mesh": -0.59, "parting_O11–H12_Å": 0.99, "bonded": "O to 1 Ru"}, "top": {"eV_against_the_top_on_the_structures_mesh": 0.0, "parting_O11–H12_Å": 1.42, "bonded": "O to 1 Ru; H to 1 Ru"}, "after": {"eV_against_the_top_on_the_structures_mesh": -0.89, "parting_O11–H12_Å": 3.44, "bonded": "O to 1 Ru; H to 3 Ru"}}, "at_the_top": {"bonds_to_the_slab_Å": {"O11–Ru(s)": [2.14], "H12–Ru(s)": [1.98]}, "own_bonds_Å": {"C1–C5": 1.52, "C5–C7": 1.52, "C5–O11": 1.43}, "bader_charge_e": -0.39, "bader_charges_e": {"C1": 0.02, "C5": 0.5, "C7": 0.02, "O11": -0.97}, "work_function_eV": {"the_layer_alone": 4.05, "with_it": 3.91}, "wavenumbers_cm-1": "1174i 33 50 83 128 166 216 224 280 380 423 523 599 810 864 889 910 916 1079 1115 1142 1261 1277 1332 1349 1410 1418 1429 1440 2535 2885 2928 2963 2998 3000 3009", "to_the_nearest_spectators_Å": ["O11–H(l) 2.91", "H12–H(l) 3.16"], "structure_Å": "C1 0.00 0.00 3.81; H2 0.87 -0.03 4.48; H3 -0.90 0.18 4.42; H4 -0.10 -0.98 3.31; C5 0.18 1.10 2.78; H6 -0.72 1.07 2.09; C7 0.26 2.50 3.37; H8 1.14 2.58 4.03; H9 0.36 3.25 2.56; H10 -0.64 2.73 3.94; O11 1.36 0.84 2.01; H12 1.22 -0.33 1.22; Ru(s) 1.35 1.25 -0.09; Ru(s) 0.00 -1.14 -0.11; H(l) 4.06 1.92 2.06; H(l) 3.47 -1.80 2.87"}}, "notes": ["Some of the clean face's values are from a cell of another width.", "In RPBE the reactant lies above the free molecule at this structure, so barriers and rates from that state mean little there."], "doubts": ["The barrier to getting through the layer from the gas has no estimate here, and may be what limits this step."], "run_times": ["a search for a fragment's layers with the learned potential PET-MAD (212 atoms): 4,407 s on 16 vCPUs (AMD EPYC).", "anneals by molecular dynamics, and relaxations with a learned potential, and not DFT (132 atoms): 113 s on one shared H100.", "relaxations with a learned potential, and not DFT (132 atoms): 1 s on one shared H100.", "rev-vdW-DF2 relaxation of a slab in our DFT code, 4 runs (132 atoms): 158 to 423 s each on 16 vCPUs (AMD EPYC).", "a run of our DFT code that needed more memory (132 atoms): 815 s on 16 vCPUs (AMD EPYC).", "rev-vdW-DF2 single point on a slab in our DFT code, with a search for lower electronic states (132 atoms): 463 s on 32 vCPUs (AMD EPYC).", "a search for a fragment's poses with the learned potential PET-MAD (112 atoms): 652 s on 16 vCPUs (Intel Xeon).", "a search for a step's saddles with the learned potential PET-MAD, 2 runs (112 to 144 atoms): 741 to 1,142 s each on 16 vCPUs (AMD EPYC).", "a search for a fragment's poses among spectators with the learned potential PET-MAD (144 atoms): 1,086 s on 16 vCPUs (Intel Xeon).", "rev-vdW-DF2 search for a saddle and its ends in our DFT code, with the learned potential PET-MAD choosing the steps (144 atoms): 6,541 s on 16 vCPUs (Intel Xeon).", "r²SCAN+rVV10 single point on a slab in our DFT code, with a search for lower electronic states, 2 runs (132 to 144 atoms): 349 to 419 s each on 16 vCPUs (AMD EPYC).", "optB88-vdW single point on a slab in our DFT code, with a search for lower electronic states, 2 runs (132 to 144 atoms): 102 to 107 s each on 16 vCPUs (AMD EPYC).", "RPBE single point on a slab in our DFT code, with a search for lower electronic states, 2 runs (132 to 144 atoms): 103 to 152 s each on 16 vCPUs (AMD EPYC, Intel Xeon).", "rev-vdW-DF2 single point on a slab in our DFT code, with a search for lower electronic states, 2 runs (132 to 144 atoms): 83 to 951 s each on 16 vCPUs (AMD EPYC).", "rev-vdW-DF2 force constants of an adsorbate by finite differences in our DFT code, 2 runs (144 atoms): 1,237 to 1,334 s each on 16 vCPUs (AMD EPYC)."]}